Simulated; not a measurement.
{"formula": "BiB2O4F", "space_group": "P3_2", "property": "refractive index and optical absorption", "method": {"name": "r²SCAN by independent particles, moved to HSE06's gap, without excitons, local fields, phonons or spin–orbit coupling", "program": "dft", "known_error": "In our tests on 54 crystals with direct gaps over 1.2 eV, it missed the refractive index measured below the gap by 3% on average, while Abbe numbers were about a quarter too high, and absorption near the edge was often only half the measured."}, "notes": ["If p, d or f levels of Bi form a band edge, spin–orbit coupling mixes them, which can brighten a weak or forbidden transition, though not one that parity forbids.", "The onsets share the error of HSE06's gap. In our tests on 56 compounds of Tl, Pb or Bi, HSE06 without spin–orbit coupling missed the measured gap by 0.5 eV on average, and was usually too wide.", "The remaining notes are on the crystal's structure and ground state.", "With spin–orbit coupling a gap in r²SCAN is usually too narrow, so it needn't be nearer the real one than the gap without."], "caution": "Some of these results are doubtful; see the notes after them.", "values": {"refractive_index_at_long_wavelengths": 1.88, "electronic_permittivity": 3.54, "refractive_index_at_589_nm": 1.91, "refractive_index_at_589_nm_by_polarisation": {"across c": 1.9, "along c": 1.94}, "birefringence_at_long_wavelengths": 0.034, "birefringence_at_589_nm": 0.036, "abbe_number": 42, "onset_of_direct_absorption_at_1_per_μm_eV": 5.95, "onset_above_band_gap_eV": 0.0, "onset_of_direct_absorption_at_10_per_μm_eV": 6.12, "direct_absorption_at_589_nm_per_μm": 0, "efficiency_of_an_ideal_solar_cell_0.5_μm_thick_by_direct_absorption_percent": 0.0}, "structure": {"cell": {"a": 6.721, "c": 6.47}, "sites": [["Bi", "3a", 0.0392, 0.4332, 0], ["B", "3a", 0.0171, 0.3967, 0.4508], ["B", "3a", 0.0236, 0.9035, 0.0019], ["O", "3a", 0.0372, 0.0944, 0.886], ["O", "3a", 0.1491, 0.5915, 0.3148], ["O", "3a", 0.1531, 0.3528, 0.6006], ["O", "3a", 0.3113, 0.1093, 0.6408], ["F", "3a", 0.5766, 0.1439, 0.9029]], "relaxed_in": "r²SCAN", "starting_structure": "a measured one from the Crystallography Open Database"}, "ground_state": {"method": "r²SCAN", "program": "dft", "energy_above_hull_meV_per_atom": 0, "magnetic_order": "none"}, "notes_on_the_results": {"notes": ["Every transition is moved up by 0.95 eV, which makes the least direct gap 5.95 eV, as in HSE06. That is also its band gap.", "The transition across r²SCAN's least direct gap, at L, is weak: its Kane energy 2|p|²/m is 0.46 eV, as a mean over polarisations (0.54 across c and 0.32 along c). The first transition at that point whose mean Kane energy is 1 eV or more lies 0.47 eV higher.", "Up to 13 eV, the mean ε₂, smoothed, has a peak of 5.8 at 8.1 eV.", "Spin–orbit coupling, which is left out, narrows the least direct gap by 0.91 eV, and may move the onsets by as much.", "The remaining notes are on the crystal's structure and ground state.", "Without spin–orbit coupling, a wide gap in r²SCAN of an oxide of Bi is typically within about 10% of the measured edge of absorption."]}, "run_times": {"this_property": ["HSE06 single point with band energies (24 atoms, 3×3×3 k-mesh, bands at 4 k-points): 1.7 min on 16 vCPUs (AMD EPYC).", "r²SCAN single point with independent-particle optics, 2 runs (24 atoms, 81 k-points): 46 s (1 k-point for the optics, 41 empty bands) and 8.9 min (61 empty bands) on 4 vCPUs.", "Together these used 66 vCPU-minutes."]}}